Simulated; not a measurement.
{"formula": "C17H15ClO3S", "space_group": "P-1", "property": "relaxed structure and formation energy", "method": {"name": "r²SCAN+rVV10", "program": "dft", "known_error": "On molecular and organic crystals with hydrogen in our tests, none with a Hubbard U, it put 14 formation energies 0.1 eV per atom below their measured enthalpies, and made volumes 5% too small, on average. Its competing phases and elements may have used any of our builds. Put on one zero, their energies agreed within 0.13 meV per atom in nine of ten, but about one magnetic run in fifty ended in another state."}, "notes": ["The hull is built from a list of measured and predicted phases of these elements, in the same method. Most of those were relaxed by a learned potential and then loosely by DFT, which in a few left the potential's cell as it was.", "The formation energy leaves out zero-point energy, which matters with so much hydrogen.", "The cohesive energy is relative to free atoms, and not to free molecules.", "An organic compound can lie far above the hull and still keep, since its bonds change only over high barriers.", "The groups are judged by their atoms' distances, and leave out bonds to metals.", "A label such as C1 counts that element's sites, in the structure's order.", "The formation energy is relative to graphite, H₂ molecules, O₂ molecules, orthorhombic S₈ and Cl₂ molecules.", "Our list of phases has no other structure of this formula, so none was compared.", "In a crystal of molecules, the gap in r²SCAN+rVV10 was typically 35 to 45% narrower than by G₀W₀ in our tests."], "values": {"formation_energy_eV_per_atom": -0.171, "energy_above_hull_meV_per_atom": 207, "cohesive_energy_eV_per_atom": 5.01, "band_gap_eV": 3.49, "gap_is_direct": false, "least_direct_gap_eV": 3.52, "density_g_per_cm3": 1.56, "volume_Å3_per_atom": 9.62, "magnetic_order": "none", "covalent_groups_of_non_metals_per_formula_unit": {"C17H15ClO3S": 1}, "dimensions_of_bonding": 0, "is_polar": false, "nearest_neighbours_Å": {"C–H": 1.08, "C–O": 1.36, "C–C": 1.37, "O–S": 1.44, "C–Cl": 1.75}, "neighbours": {"C1 and C4": "1 O at 1.36 to 1.37 Å and 2 C at 1.37 to 1.47 Å", "C2, C6 and C10": "3 H at 1.09 to 1.10 Å and 1 C at 1.47 to 1.50 Å", "C3 and C9": "2 C at 1.37 to 1.44 Å (107 to 121° apart) and 1 S at 1.74 to 1.77 Å", "C5, C7 and C17": "3 C at 1.38 to 1.50 Å", "C8, C11, C12, C14, C15 and C16": "1 H at 1.08 Å and 2 C at 1.39 to 1.40 Å (C–C–C 116 to 121°)", "C13": "2 C at 1.39 and 1.40 Å (124° apart) and 1 Cl at 1.75 Å", "H1, H2, H3, H4, H5, H6, H7, H8, H9, H10, H11, H12, H13, H14 and H15": "1 C at 1.08 to 1.10 Å", "O1 and O3": "1 S at 1.44 to 1.45 Å", "O2": "2 C at 1.36 and 1.37 Å (108° apart)", "S": "2 O at 1.44 and 1.45 Å (120° apart) and 2 C at 1.74 and 1.77 Å", "Cl": "1 C at 1.75 Å"}, "lowest_mixture_of_other_formulas": [{"formula": "C", "share_of_atoms": 0.405}, {"formula": "(H3O)Cl·2H2O", "space_group": "Cc", "share_of_atoms": 0.297, "formation_energy_eV_per_atom": -1.036, "structure_is_from": "the Materials Project"}, {"formula": "CH4", "space_group": "I-43m", "share_of_atoms": 0.27, "formation_energy_eV_per_atom": -0.258, "structure_is_from": "the Materials Project"}, {"formula": "S", "share_of_atoms": 0.027}], "energy_above_that_mixture_meV_per_atom": 207}, "structure": {"cell": {"a": 8.025, "b": 9.449, "c": 9.973, "alpha": 77.75, "beta": 77.6, "gamma": 78.43}, "sites": [["C", "2i", 0.0285, 0.2857, 0.397], ["C", "2i", 0.0798, 0.5702, 0.6328], ["C", "2i", 0.0983, 0.1752, 0.3223], ["C", "2i", 0.1745, 0.1136, 0.534], ["C", "2i", 0.1944, 0.0606, 0.4099], ["C", "2i", 0.2284, 0.108, 0.7748], ["C", "2i", 0.2478, 0.041, 0.6485], ["C", "2i", 0.2469, 0.3847, 0.9651], ["C", "2i", 0.2681, 0.2477, 0.0499], ["C", "2i", 0.2869, 0.5838, 0.2023], ["C", "2i", 0.2932, 0.9231, 0.3969], ["C", "2i", 0.3462, 0.9038, 0.6338], ["C", "2i", 0.3674, 0.8489, 0.5108], ["C", "2i", 0.391, 0.4398, 0.8835], ["C", "2i", 0.4247, 0.7772, 0.0258], ["C", "2i", 0.4324, 0.166, 0.0552], ["C", "2i", 0.4434, 0.6404, 0.1135], ["H", "2i", 0.0123, 0.4821, 0.6289], ["H", "2i", 0.1106, 0.1885, 0.7864], ["H", "2i", 0.1147, 0.5542, 0.7349], ["H", "2i", 0.1189, 0.4477, 0.9625], ["H", "2i", 0.1983, 0.5626, 0.5548], ["H", "2i", 0.1798, 0.6101, 0.145], ["H", "2i", 0.222, 0.0252, 0.8692], ["H", "2i", 0.2444, 0.6359, 0.2949], ["H", "2i", 0.3378, 0.1643, 0.7667], ["H", "2i", 0.3111, 0.877, 0.3033], ["H", "2i", 0.2962, 0.8395, 0.0228], ["H", "2i", 0.313, 0.4654, 0.2376], ["H", "2i", 0.3741, 0.5472, 0.818], ["H", "2i", 0.4072, 0.839, 0.719], ["H", "2i", 0.448, 0.0588, 0.1209], ["O", "2i", 0.0669, 0.7281, 0.8866], ["O", "2i", 0.073, 0.2496, 0.5257], ["O", "2i", 0.1103, 0.0211, 0.1384], ["S", "2i", 0.0857, 0.1738, 0.1505], ["Cl", "2i", 0.4967, 0.6781, 0.4997]], "relaxed_in": "r²SCAN+rVV10", "before_relaxation": {"source": "a measured one from the Crystallography Open Database", "space_group": "P-1", "cell": {"a": 8.276, "b": 9.674, "c": 10.156, "alpha": 76.66, "beta": 75.67, "gamma": 76.36}, "sites": [["C", "2i", 0.0275, 0.2885, 0.394], ["C", "2i", 0.0811, 0.5679, 0.6367], ["C", "2i", 0.0997, 0.1793, 0.3224], ["C", "2i", 0.1699, 0.1181, 0.5308], ["C", "2i", 0.1936, 0.0651, 0.4099], ["C", "2i", 0.214, 0.1124, 0.7698], ["C", "2i", 0.2401, 0.0459, 0.6446], ["C", "2i", 0.2502, 0.384, 0.9677], ["C", "2i", 0.2706, 0.249, 0.0519], ["C", "2i", 0.2916, 0.5909, 0.2026], ["C", "2i", 0.2922, 0.9283, 0.3983], ["C", "2i", 0.3387, 0.9106, 0.6312], ["C", "2i", 0.3628, 0.855, 0.5111], ["C", "2i", 0.3924, 0.4354, 0.886], ["C", "2i", 0.4277, 0.7795, 0.0251], ["C", "2i", 0.4317, 0.1666, 0.0564], ["C", "2i", 0.4462, 0.6454, 0.1122], ["H", "2i", 0.0233, 0.4926, 0.6309], ["H", "2i", 0.101, 0.1738, 0.7841], ["H", "2i", 0.1029, 0.5525, 0.7301], ["H", "2i", 0.1399, 0.4409, 0.9661], ["H", "2i", 0.1891, 0.5632, 0.5695], ["H", "2i", 0.1986, 0.6189, 0.1522], ["H", "2i", 0.2235, 0.0356, 0.8511], ["H", "2i", 0.2571, 0.6332, 0.2865], ["H", "2i", 0.3006, 0.171, 0.756], ["H", "2i", 0.3099, 0.8878, 0.3179], ["H", "2i", 0.3171, 0.835, 0.0214], ["H", "2i", 0.3185, 0.4852, 0.2279], ["H", "2i", 0.3785, 0.5278, 0.8277], ["H", "2i", 0.3907, 0.8547, 0.7051], ["H", "2i", 0.4454, 0.0743, 0.1148], ["O", "2i", 0.0575, 0.723, 0.8827], ["O", "2i", 0.0679, 0.2535, 0.5219], ["O", "2i", 0.1186, 0.0296, 0.1411], ["S", "2i", 0.0918, 0.1787, 0.1528], ["Cl", "2i", 0.4913, 0.6848, 0.5023]]}}, "measured": ["Measured at 173 K: a = 8.276 Å, b = 9.674 Å, c = 10.156 Å, α = 76.66°, β = 75.67° and γ = 76.36° (Choi and Lee, Acta Crystallographica E, 2014; COD 2239909). The relaxed volume is 5.4% smaller. In the measured cell, the relaxed fractional coordinates put every atom but H within 0.14 Å of its measured place, and every H within 0.34 Å. A measured place of H is often rough, above all where it was found with X-rays, which hardly see H and put it too near the atom that it is bonded to."], "notes_on_the_results": {"notes": ["DFT reaches this structure both by itself and after a learned potential has taken the relaxation's first steps. No distortion of lower symmetry was looked for, except any that an order of spins or orbitals brings, so the crystal may be unstable against one.", "Its volume ends 5% smaller than in the measured structure from which it began. The calculation leaves out thermal and zero-point expansion.", "The strongest bonds, judged by their lengths, form separate C₁₇H₁₅O₃SCl groups, and the shortest contact between those is H–H at 2.03 Å. Between atoms other than H it is C–O at 3.08 Å.", "No moments survive from a start with parallel spins.", "The band gap is indirect, from a point near k = (0.17, 0.02, 0.4) to a point near k = (0.24, 0.42, −0.14). The least direct gap lies at a point near k = (0.26, 0.3, −0.12). Here k is in the reciprocal axes of the conventional cell."]}, "run_times": {"relaxation_and_ground_state": ["The learned potential PET-MAD, first guess at the structure, which DFT may not use (74 atoms): 70 s on 4 vCPUs (AMD EPYC).", "r²SCAN+rVV10 single point, 2 runs (74 atoms, 12 k-points, spin-polarised): 11 to 13 s each on 16 vCPUs (AMD EPYC).", "r²SCAN+rVV10 relaxation, 4 runs (74 atoms): from 15 s (18 k-points, 2 steps) to 36 s (12 k-points, 15 steps) on 16 vCPUs, summing to 1.9 min.", "r²SCAN+rVV10 single point with band energies, 3 runs (74 atoms, 18 k-points): from 23 s (bands at 45 k-points) to 32 s (bands at 70 k-points) on 16 vCPUs (AMD EPYC), summing to 82 s.", "Together these used 63 vCPU-minutes."]}}